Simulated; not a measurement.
{"material": "amorphous Zr₅₃Ti₄₇ oxide", "nominal_atomic_percent": {"O": 66.67, "Ti": 15.67, "Zr": 17.67}, "how_its_cells_were_made": "The learned potential PET-MAD-S 1.6 cooled 6 melts of about 102 atoms (starting temperature 3300 to 4000 K) at 73 to 89 K/ps, with its pressure corrected to DFT's, to 45% of their starting temperature, and then to 300 K in a few ps. VASP, in r²SCAN+rVV10 without spin, then relaxed each glass's atoms and volume at 0 K. Springs kept the hot anions from pairing. So fast a quench leaves more disorder than a real glass has, and the composition may really crystallise or unmix.", "cells": 6, "density": {"method": "The volume that VASP's r²SCAN+rVV10 gave after the learned potential's quench.", "known_error": "It was 4% from the measured density (root mean square) in 45 oxide glasses and dense films.", "g_per_cm3": 4.73}, "thermal_conductivity": {"method": "Calculated by the harmonic theory of Allen and Feldman, in r²SCAN+rVV10 without spin, by our plane-wave PAW DFT code. That relaxed each cell's atoms again at its volume, to 0.003 eV/Å, and found its force constants by perturbation theory, at 500 eV and Γ. They were interpolated to 4×4×4 wavevectors, with the long-ranged forces of the Born charges. A mode's diffusivity sums its couplings to the others by the heat flux, and we gave that sum's delta function a Gaussian's standard deviation of 1.2 meV, which is four spacings of the lower half of the modes. The modes have Bose–Einstein statistics, and the structure is frozen at every temperature. Anharmonicity, the long free paths of sound waves, any electrons' heat and a film's interfaces are left out.", "known_error": "It usually reads low, and it failed its check on films. For about 55 bulk oxide glasses at room temperature, it gave a median 0.8 of the measured value, and 0.65 to 1.1 for eight in ten. About a quarter of those were measured as diffusivities, which we multiplied by our own heat capacities. For 19 oxide and nitride films the median was 0.8 too, but that range was 0.5 to 1.6, and it predicted the changes between one laboratory's films no better than assuming none. In–Zn and In–Ga–Zn oxides read 0.45 to 0.75, and no oxide of Hf or Zr could be checked. Other temperatures are nearly unchecked, and the cold values can be much lower still, as Si₃N₄'s was at 100 K.", "numerical_tests": "In tests on three to fourteen oxide cells each, other k-points, a higher cutoff or HSE06 moved the value at 300 K by under 2%. Twice the atoms moved Al₂O₃'s by 2%, and SiO₂'s by −1 ± 8%. VASP's force constants, with our own sum, agreed within 3% in two cells.", "at_300_k_w_per_m_k": 1.05, "its_standard_error_over_the_cells": 0.02, "by_cell_at_300_k_w_per_m_k": {"1": 0.987, "2": 1.01, "3": 1.1, "4": 1.1, "5": 1.07, "6": 1.01}, "thermal_diffusivity_at_300_k_mm2_per_s": 0.41, "by_temperature_w_per_m_k": {"100 K": 0.474, "150 K": 0.691, "200 K": 0.851, "250 K": 0.964, "300 K": 1.05, "400 K": 1.15, "500 K": 1.2, "600 K": 1.24}}, "minimum_thermal_conductivity": {"method": "Cahill and Pohl's formula, for comparison, with the speeds of sound from Voigt's averages of VASP's r²SCAN+rVV10 elastic constants. For those a learned potential proposed how the ions follow a strain.", "known_error": "For about 75 oxides and nitrides, the value at 300 K was a median 1.0 times the measured one, and 0.7 to 1.6 for eight in ten. Such cells' Young's moduli average about a fifth under the measured ones, so the speeds are probably a tenth low.", "longitudinal_and_transverse_speeds_km_per_s": [6.24, 3.24], "at_300_k_w_per_m_k": 1.1, "at_high_temperature_w_per_m_k": 1.3}, "thermodynamics": {"method": "Our harmonic sums over the same r²SCAN+rVV10 modes of our DFT code, at constant volume.", "known_error": "They weren't checked against measurements. They leave out anharmonicity, expansion, the glass transition and the configurational entropy.", "heat_capacity_j_per_g_k": {"100 K": 0.198, "150 K": 0.319, "200 K": 0.415, "250 K": 0.487, "300 K": 0.539, "400 K": 0.606, "500 K": 0.644, "600 K": 0.667}, "vibrational_entropy_at_300_k_j_per_k_and_mole_of_atoms": 17.9, "zero_point_energy_mev_per_atom": 71.7}, "vibrations": {"method": "Our sums over the same harmonic r²SCAN+rVV10 modes and Allen–Feldman diffusivities of our DFT code, with the cells pooled. A participation ratio is 1 where all atoms share a mode's energy equally.", "known_error": "They weren't checked against measurements. In four cells of various glasses, VASP's wavenumbers agreed within about 5 cm⁻¹ (root mean square). So small a cell describes the lowest band poorly, and overstates a localised mode's participation ratio.", "columns": ["per cent of the modes", "their mean diffusivity in mm²/s", "per cent of the conductivity at 300 K", "their mean participation ratio at Γ", "per cent of the infrared intensity at Γ, by the Born charges of every cell"], "by_wavenumber_per_cm": {"0 to 50": [0.9, 1.34, 4.0, 0.23, 0.1], "50 to 100": [4.6, 0.691, 10.3, 0.29, 0.6], "100 to 150": [7.7, 0.526, 13.0, 0.34, 1.7], "150 to 200": [8.8, 0.462, 12.6, 0.39, 3.3], "200 to 250": [8.7, 0.421, 10.9, 0.44, 6.3], "250 to 300": [8.8, 0.386, 9.7, 0.46, 9.7], "300 to 350": [8.8, 0.362, 8.6, 0.46, 11.9], "350 to 400": [8.1, 0.339, 6.9, 0.45, 11.3], "400 to 450": [7.7, 0.336, 6.1, 0.43, 12.0], "450 to 500": [7.4, 0.305, 5.0, 0.4, 10.5], "500 to 550": [6.3, 0.289, 3.7, 0.35, 9.0], "550 to 600": [5.5, 0.289, 2.9, 0.33, 8.2], "600 to 650": [4.3, 0.282, 2.0, 0.29, 5.2], "650 to 700": [2.7, 0.301, 1.2, 0.32, 3.8], "700 to 750": [2.9, 0.316, 1.2, 0.29, 1.8], "750 to 800": [3.1, 0.321, 1.2, 0.24, 1.9], "800 to 850": [2.1, 0.274, 0.6, 0.17, 1.4], "850 to 900": [1.0, 0.204, 0.2, 0.11, 0.7], "900 to 950": [0.4, 0.091, 0.0, 0.05, 0.5]}}, "dielectric_response": {"method": "Perturbation theory in r²SCAN+rVV10 by our DFT code, on a shifted 2×2×2 mesh, with the ions' part from the harmonic modes at Γ. One soft mode can dominate that part in a cell, so these are medians over every cell.", "known_error": "These weren't themselves checked against measurements. In 356 oxide cells both constants were a median 2% above those of a method in VASP, whose static constant erred by about 25% against measured oxides. That one was 1.6 to 1.8 times too high for five of nine films with much La or Zr, and only 0.4 to 0.6 of the four highest measured constants, those of Nb₂O₅, SrTa₂O₆, LaLuO₃ and a bismuth borate.", "electronic_dielectric_constant": 5.01, "static_dielectric_constant": 25.4, "mean_born_charges_e": {"O": -2.58, "Ti": 4.96, "Zr": 5.36}}, "run_times": ["r²SCAN+rVV10 relaxation, perturbation theory with a field and Allen–Feldman sums in our DFT code, 6 runs (102 atoms): 517 to 648 s each on 16 vCPUs (AMD EPYC)."]}